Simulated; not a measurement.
{"formula": "Ir2GaAl3", "space_group": "Pmc2_1", "property": "Mössbauer parameters", "of": {"nucleus": "193Ir"}, "method": {"name": "r²SCAN", "program": "dft", "known_error": "These runs use's own PAW data, which differ from the ground state's."}, "notes": ["Spin–orbit coupling is left out, which can move the gradients at and beside Ir. In our tests it moved some heavy elements' by next to nothing, and Bi's in Bi₂Se₃ by over half.", "The line was fitted to shifts from −2.26 to +0.26 mm/s, so one outside that range may be further off."], "structure": {"cell": {"a": 3.866, "b": 8.104, "c": 5.672}, "sites": [["Ir", "2a", 0, 0.084, 0], ["Ir", "2b", 0.5, 0.4108, 0.4921], ["Ga", "2a", 0, 0.3977, 0.8081], ["Al", "2a", 0, 0.2206, 0.3997], ["Al", "2b", 0.5, 0.0971, 0.6856], ["Al", "2b", 0.5, 0.2811, 0.0922]], "relaxed_in": "r²SCAN", "starting_structure": "a calculated one from the Alexandria database"}, "values": {"sites": {"Ir1": {"isomer_shift_mm_per_s": 0.29, "quadrupole_splitting_mm_per_s": -3.51, "Vzz_1e21_V_per_m2": -22.7, "asymmetry": 0.12, "Vzz_axis": "along b (towards a neighbouring Al)"}, "Ir2": {"isomer_shift_mm_per_s": 0.15, "quadrupole_splitting_mm_per_s": -3.72, "Vzz_1e21_V_per_m2": -24.1, "asymmetry": 0.12, "Vzz_axis": "towards a neighbouring Al"}}, "mean_isomer_shift_mm_per_s": 0.22}, "ground_state": {"method": "r²SCAN", "program": "dft", "energy_above_hull_meV_per_atom": 42, "magnetic_order": "none"}, "notes_on_the_results": {"notes": ["The parameters are for atoms at rest. Velocities are for the γ ray of 73 keV. The splitting has the sign of eQVzz, for the ground level's tabulated quadrupole moment Q of +751 mb (Stone, IAEA, INDC(NDS)-0833, 2021). A site's number counts its element's sites in the structure's order.", "By Löwdin's projections in the DFT code, Ir1's d orbitals hold 8.20 electrons, and dxy + dx²−y² − (dxz + dyz)/2 − dz² is +0.01, with z along the axis of Vzz; Ir2's d orbitals hold 8.17 electrons, and dxy + dx²−y² − (dxz + dyz)/2 − dz² is −0.01, with z along the axis of Vzz. These counts move charge from anions to cations, so they compare only between sites with like neighbours, and to about 0.03 electron. A positive imbalance makes Vzz more positive, but uneven p orbitals, which aren't counted, often outweigh it.", "The isomer shift is against Ir metal, from the density at the nucleus by a straight line that is fitted to the measured shifts of 7 sites. So few sites make the known error itself unsure, and five of them are complex ions, which we calculated in salts of our own choice."]}, "run_times": {"this_property": ["r²SCAN single point with electric field gradients (12 atoms, 1,056 k-points): 2.7 min on 4 vCPUs (Intel Xeon).", "r²SCAN single point with electric field gradients on a coarser k-mesh as a check (12 atoms, 490 k-points): 44 s on 4 vCPUs (Intel Xeon).", "r²SCAN single point (12 atoms, 490 k-points): 47 s on 4 vCPUs (AMD EPYC).", "Together these used 17 vCPU-minutes."]}}